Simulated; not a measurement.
{"formula": "Hg2ZnTe3", "space_group": "Cc", "property": "point defect", "of": {"defect": "interstitial H"}, "method": {"name": "r²SCAN+rVV10 supercell at one k-point, searched from several starting structures in PBEsol, corrected for its size, and set against HSE06's band edges", "program": "VASP 6.6.1, with our DFT code for the band edges and the permittivity, and pydefect 0.10.1 for the correction", "known_error": "Hydrogen's levels were 0.07 eV from measured ones on average in eight semiconductors; formation energies were 0.5 eV off for Schottky and Frenkel pairs, nearly all in halides, and a like calculation of neutral oxygen vacancies was 0.8 eV off."}, "notes": ["Charges from +1 to −1 were calculated, in a supercell of 48 atoms whose images lie 11.9 Å apart. There, at one mean-value k-point, away from Γ, VASP relaxed eleven defect structures with PBEsol, and then, with r²SCAN+rVV10, the best at each charge that the defect held. A relaxation stops, often at its first step in the second functional, once it is predicted to gain under 4 meV more in the first or 8 meV in the second, and that gain is counted. One that runs out of steps may have up to 50 meV left. The size correction (after Kumagai and Oba) uses a static permittivity of 16.3 to 16.6 by axis, from our DFT code's perturbation theory with r²SCAN. That functional gives this crystal a direct gap of only 0.23 eV, so the permittivity is a rough one, from a coarse k-mesh that avoids the points of high symmetry.", "H₂ is taken as no richer than at 1000 K and 1 bar, and all else is at 0 K.", "The remaining notes are on the crystal's structure and ground state.", "With spin–orbit coupling a gap in r²SCAN+rVV10 is usually too narrow, so it needn't be nearer the real one than the gap without."], "caution": "Some of these results are doubtful; see the notes after them.", "values": {"host_band_gap_eV": 0.66, "stable_charges": [1, 0], "transition_levels": [{"charges": "+1/0", "above_valence_band_eV": 0.66, "below_conduction_band_eV": 0.0, "kind": "shallow donor"}], "formation_energy_with_fermi_level_at_valence_band_top_eV": {"+1": 1.1, "0": 1.76, "-1": 2.92}, "formation_energy_with_fermi_level_in_mid_gap_eV": 1.43, "growth_for_these_energies": {"favours_the_defect": "most", "chemical_potentials_from_elements_at_0_K_eV": {"H": -0.71}, "in_equilibrium_with": ["H₂ gas at 1000 K and 1 bar"]}}, "structure": {"cell": {"a": 7.79, "b": 13.539, "c": 7.785, "beta": 109.25}, "sites": [["Hg", "4a", 0, 0.0847, 0], ["Hg", "4a", 0.0037, 0.2551, 0.4996], ["Zn", "4a", 0.0009, 0.42, 0.9984], ["Te", "4a", 0.1163, 0.4261, 0.3588], ["Te", "4a", 0.1212, 0.2603, 0.8824], ["Te", "4a", 0.1428, 0.0846, 0.3833]], "relaxed_in": "r²SCAN+rVV10", "starting_structure": "a calculated one from the Alexandria database"}, "ground_state": {"method": "r²SCAN+rVV10", "program": "our DFT code", "energy_above_hull_meV_per_atom": 5, "magnetic_order": "none"}, "notes_on_the_results": {"notes": ["Aligned by the mean electrostatic potential, HSE06's valence-band top lies 0.21 eV below r²SCAN+rVV10's, and its conduction-band bottom 0.24 eV above r²SCAN+rVV10's, whose gap is 0.20 eV with the supercell's settings. Spin–orbit coupling is left out, and may narrow that gap by up to a few tenths of an eV. Unless it is said below, a deep level stays put while those edges move, so its depth changes by that edge's shift.", "The level (+1/0) is shallow: no deeper state of its electron was found by a search that began in PBEsol, and a hydrogen-like model with a calculated band mass of 0.057 free-electron masses binds it by under 0.01 eV. No negative state was found to be stable in the gap (though the crossing (+1/−1) lies only 0.25 eV inside the conduction band).", "At a charge of +1, it has 1 Te at 1.69 Å.", "At a charge of −1 it or the atoms near it can rearrange, but the best such structure that was found misses being stable by 0.50 eV where it comes nearest: it has 1 Zn at 1.59 Å, and one Zn atom has moved 1.2 Å towards it.", "Only its likeliest places were calculated, so a lower one may have been missed. With so narrow a gap in r²SCAN the bands are far from parabolic, so the band mass is rough, and so is a shallow level's depth. Only the nearest neighbours are listed, so longer bonds may be left out.", "The remaining notes are on the crystal's structure and ground state.", "In r²SCAN+rVV10, a gap as narrow as this crystal's is often half the real one, or less."]}, "run_times": {"this_property": ["Our DFT code, r²SCAN single point, 2 runs (12 atoms): 32 s (3×3×3 k-mesh) and 72 s (108 k-points) on 4 vCPUs (Intel Xeon).", "Our DFT code, r²SCAN single point with band energies, 4 runs (12 atoms): from 21 s (60 k-points, bands at 4 k-points) to 75 s (4×4×4 k-mesh, bands at 94 k-points) on 4 vCPUs, summing to 2.6 min.", "Our DFT code, HSE06 single point (12 atoms, 36 k-points): 1.7 min on 16 vCPUs (AMD EPYC).", "Our DFT code, HSE06 single point with band energies (12 atoms, 36 k-points, bands at 5 k-points): 4.6 min on 16 vCPUs (Intel Xeon).", "Our DFT code, r²SCAN DFPT permittivity and Born charges with their ground state (12 atoms, 3×3×3 k-mesh): 14 min on 4 vCPUs (AMD EPYC 9R45).", "Our DFT code, r²SCAN DFPT Γ-point phonons with their ground state (12 atoms, 3×3×3 k-mesh): 3.7 min on one H100 GPU.", "pydefect, finite-size charge corrections, 12 runs: 2 s each on 4 vCPUs (Intel Xeon), summing to 24 s.", "Its runs, timed or not, include those on the perfect crystal, and any on an element, but not those behind its hull of competing phases."]}}